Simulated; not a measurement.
{"formula": "YRh3O6", "space_group": "Cmmm", "property": "altermagnetism and spin splitting", "method": {"name": "r²SCAN", "program": "dft", "known_error": "Its classing of a given order agreed with a second analysis for all 137 antiferromagnets in our tests, so it is as sure as the calculated order and structure."}, "notes": ["These values belong to the calculated collinear order, which may well not be the real one, and another order would have others.", "The remaining notes are on the crystal's structure and ground state.", "Without a U, r²SCAN can turn an insulating oxide or halide with moments into a metal.", "r²SCAN can give a metal moments that are too large, or that the real one lacks, and can choose the wrong order."], "caution": "The crystal's structure or ground state is in some doubt; see the notes after the results.", "structure": {"cell": {"a": 7.114, "b": 10.032, "c": 3.256}, "sites": [["Y", "2a", 0, 0, 0], ["Rh", "2b", 0.5, 0, 0], ["Rh", "4f", 0.25, 0.25, 0.5], ["O", "4j", 0, 0.1547, 0.5], ["O", "8p", 0.2021, 0.3685, 0]], "relaxed_in": "r²SCAN", "starting_structure": "a calculated one from the Alexandria database"}, "values": {"is_altermagnet": false, "largest_spin_moment_within_a_sphere_μB": 0.7}, "ground_state": {"method": "r²SCAN", "program": "dft", "energy_above_hull_meV_per_atom": 40, "magnetic_order": "antiferromagnetic"}, "notes_on_the_results": {"notes": ["In the calculated order, spins are opposed in half of the Rh1–Rh1 pairs at 3.26 Å. An element's sites are numbered as they come in the structure. The real crystal's pattern can be another.", "It isn't an altermagnet, since a translation takes one spin's atoms to the other's, which makes the two spins' bands the same at every k-point. None of the orders that were searched is one.", "The remaining notes are on the crystal's structure and ground state.", "A non-collinear magnetic order, of which none was calculated, is likely to be lower.", "In its magnetic order, a distortion shifts atoms by up to 0.03 Å, which is averaged out in the structure that is given.", "The ground state leaves out spin–orbit coupling, which is strong on Rh, and can change or remove the moments, and with them the order and any gap."]}}